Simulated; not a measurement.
{"formula": "Li4P2O8·4H2O", "space_group": "P2_1/c", "property": "electric field gradients and quadrupole couplings", "method": {"name": "r²SCAN", "program": "dft", "known_error": "In our tests on 74 crystals, 83 quadrupole couplings of various elements lay typically 10% from the measured ones, and within 25% four times in five, though small ones can be far off."}, "notes": ["The gradients are for atoms at rest. Vzz is the tensor's principal value of largest size. A coupling is the size of eQVzz/h, for the isotope's tabulated quadrupole moment Q (Stone, IAEA, INDC(NDS)-0833, 2021). A site's number counts its element's sites in the structure's order.", "Our tests had no ²H. Where water or a CH₃, NH₃ or NH₄ group turns, a measured coupling is an average, and can be far smaller.", "The remaining notes are on the crystal's structure and ground state.", "The gap in r²SCAN is typically 20 to 30% too narrow, by our tests."], "caution": "Some of these results are doubtful; see the notes after them.", "structure": {"cell": {"a": 7.896, "b": 4.956, "c": 13.375, "beta": 112}, "sites": [["Li", "4e", 0.0069, 0.0561, 0.3222], ["Li", "4e", 0.3821, 0.5722, 0.2481], ["H", "4e", 0.2189, 0.0452, 0.5167], ["H", "4e", 0.2902, 0.4026, 0.4081], ["H", "4e", 0.2928, 0.6211, 0.9419], ["H", "4e", 0.483, 0.4889, 0.4187], ["P", "4e", 0.1831, 0.0499, 0.1503], ["O", "4e", 0.0664, 0.5719, 0.7056], ["O", "4e", 0.0958, 0.5482, 0.523], ["O", "4e", 0.1871, 0.1434, 0.6514], ["O", "4e", 0.2388, 0.0514, 0.4491], ["O", "4e", 0.3581, 0.5535, 0.3944], ["O", "4e", 0.3718, 0.5767, 0.6831]], "relaxed_in": "r²SCAN", "starting_structure": "a calculated one from the Materials Project"}, "values": {"sites": {"Li1": {"Vzz_1e21_V_per_m2": -0.04, "asymmetry": 0.69, "Vzz_axis": "at 25° to its shortest bond (to O)", "isotope": "7Li", "quadrupole_coupling_size_MHz": 0.039, "highest_NQR_line_MHz": 0.021}, "Li2": {"Vzz_1e21_V_per_m2": 0.112, "asymmetry": 0.13, "Vzz_axis": "at 74° to its shortest bond (to O)", "isotope": "7Li", "quadrupole_coupling_size_MHz": 0.108, "highest_NQR_line_MHz": 0.054}, "H1": {"Vzz_1e21_V_per_m2": 3.69, "asymmetry": 0.12, "isotope": "2H", "quadrupole_coupling_size_MHz": 0.255, "highest_NQR_line_MHz": 0.199}, "H2": {"Vzz_1e21_V_per_m2": 3.62, "asymmetry": 0.09, "isotope": "2H", "quadrupole_coupling_size_MHz": 0.25, "highest_NQR_line_MHz": 0.193}, "H3": {"Vzz_1e21_V_per_m2": 3.61, "asymmetry": 0.11, "isotope": "2H", "quadrupole_coupling_size_MHz": 0.249, "highest_NQR_line_MHz": 0.194}, "H4": {"Vzz_1e21_V_per_m2": 3.99, "asymmetry": 0.1, "isotope": "2H", "quadrupole_coupling_size_MHz": 0.276, "highest_NQR_line_MHz": 0.214}, "P": {"Vzz_1e21_V_per_m2": 5.76, "asymmetry": 0.18}, "O1": {"Vzz_1e21_V_per_m2": 8.18, "asymmetry": 0.13, "isotope": "17O", "quadrupole_coupling_size_MHz": 5.06, "highest_NQR_line_MHz": 1.51}, "O2": {"Vzz_1e21_V_per_m2": 28.4, "asymmetry": 0.61, "isotope": "17O", "quadrupole_coupling_size_MHz": 17.6, "highest_NQR_line_MHz": 4.96}, "O3": {"Vzz_1e21_V_per_m2": 8.15, "asymmetry": 0.15, "isotope": "17O", "quadrupole_coupling_size_MHz": 5.05, "highest_NQR_line_MHz": 1.51}, "O4": {"Vzz_1e21_V_per_m2": -13.8, "asymmetry": 0.81, "isotope": "17O", "quadrupole_coupling_size_MHz": 8.56, "highest_NQR_line_MHz": 2.34}, "O5": {"Vzz_1e21_V_per_m2": -13.7, "asymmetry": 0.83, "isotope": "17O", "quadrupole_coupling_size_MHz": 8.45, "highest_NQR_line_MHz": 2.3}, "O6": {"Vzz_1e21_V_per_m2": 7.99, "asymmetry": 0.34, "isotope": "17O", "quadrupole_coupling_size_MHz": 4.94, "highest_NQR_line_MHz": 1.45}}}, "ground_state": {"method": "r²SCAN", "program": "dft", "energy_above_hull_meV_per_atom": 62, "magnetic_order": "none"}, "notes_on_the_results": {"notes": ["Where the asymmetry is near 1, Vzz's sign and axis say little."]}, "run_times": {"this_property": ["r²SCAN single point with electric field gradients (52 atoms, 80 k-points): 13 s on 16 vCPUs (AMD EPYC)."]}}